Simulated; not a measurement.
{"formula": "KEu4S5", "space_group": "C2/m", "property": "relaxed structure and formation energy", "method": {"name": "r²SCAN+rVV10", "program": "dft"}, "notes": ["A learned potential took the relaxation's first steps, and DFT finished it. No distortion of lower symmetry was looked for, except any that an order of spins or orbitals brings, so the crystal may be unstable against one.", "The hull is built from a list of measured and predicted phases of these elements, in the same method. Most of those were relaxed by a learned potential and then loosely by DFT, which in a few left the potential's cell as it was.", "The states at the Fermi level are averaged over about 0.1 eV.", "A label such as Eu1 counts that element's sites, in the structure's order.", "Our list of phases has no other structure of this formula, so none was compared.", "r²SCAN can make the volume of a compound of divalent Eu 5% too small."], "caution": "Some of these results are doubtful; see the notes after them.", "values": {"formation_energy_eV_per_atom": -2.32, "energy_above_hull_meV_per_atom": 0, "cohesive_energy_eV_per_atom": 4.91, "band_gap_eV": 0.0, "states_at_fermi_level_per_eV_per_atom": 1.13, "unenhanced_sommerfeld_coefficient_mJ_per_K2_per_mol_of_atoms": 2.65, "density_g_per_cm3": 5.22, "volume_Å3_per_atom": 25.7, "magnetic_order": "ferromagnetic", "kind_of_order_is_decided_in_this_method": true, "net_moment_μB_per_formula_unit": 27.0, "dimensions_of_bonding": 3, "is_polar": false, "nearest_neighbours_Å": {"Eu–S": 2.84, "K–S": 3.07}, "neighbours": {"K": "6 S (2 at 3.07 and 4 at 3.12 Å) [KS₆ octahedron, angles 84 to 96°]", "Eu1": "6 S at 2.84 to 2.99 Å [EuS₆ octahedron, angles 87 to 98°]", "Eu2": "6 S at 2.88 to 2.95 Å [EuS₆ octahedron, angles 86 to 96°]", "S1": "6 Eu (4 at 2.95 and 2 at 2.99 Å)", "S2": "5 Eu (1 at 2.88, 2 at 2.93 and 2 at 2.95 Å) and 1 K at 3.07 Å", "S3": "4 Eu (2 at 2.84, 1 at 2.89 and 1 at 2.92 Å) and 2 K at 3.12 Å"}, "lowest_mixture_of_other_formulas": [{"formula": "KEu3S4", "space_group": "P6_3/mmc", "share_of_atoms": 0.8, "formation_energy_eV_per_atom": -2.256, "structure_is_by_analogy": true}, {"formula": "EuS", "space_group": "Fm-3m", "share_of_atoms": 0.2, "formation_energy_eV_per_atom": -2.493, "structure_is_from": "the Materials Project"}], "energy_above_that_mixture_meV_per_atom": -16}, "structure": {"cell": {"a": 13.868, "b": 4.16, "c": 10.284, "beta": 119.97}, "sites": [["K", "2a", 0, 0, 0], ["Eu", "4i", 0.2061, 0, 0.8018], ["Eu", "4i", 0.4041, 0, 0.606], ["S", "2c", 0, 0, 0.5], ["S", "4i", 0.206, 0, 0.3148], ["S", "4i", 0.3895, 0, 0.1111]], "relaxed_in": "r²SCAN+rVV10", "before_relaxation": {"source": "a guess, made by putting other elements into another crystal's structure, and relaxing or resizing it with learned potentials", "space_group": "C2/m", "cell": {"a": 13.987, "b": 4.185, "c": 10.377, "beta": 120.01}, "sites": [["K", "2a", 0, 0, 0], ["Eu", "4i", 0.2062, 0, 0.8014], ["Eu", "4i", 0.404, 0, 0.6053], ["S", "2c", 0, 0, 0.5], ["S", "4i", 0.2062, 0, 0.3152], ["S", "4i", 0.3892, 0, 0.112]]}}, "notes_on_the_results": {"notes": ["Through its 6 S, Eu1 shares edges with 9 Eu, and corners with 4 Eu (Eu–S–Eu 170 to 180°). Through its 6 S, Eu2 shares edges with 10 Eu, and corners with 5 Eu (Eu–S–Eu 170 to 180°). That count leaves out K.", "The formation energy is relative to bcc K, distorted bcc Eu (antiferromagnetic in r²SCAN+rVV10) and orthorhombic S₈.", "The relaxed crystal is itself among the listed phases, one built by analogy with a form of KPb₄S₅.", "It has no gap, as the valence and conduction bands overlap, by at least 0.25 eV. r²SCAN puts europium's filled 4f states too high, which often closes a gap, and then makes its magnetic order unreliable. In that functional the crystal's electrons nearly fill whole bands, so the real one may well be a semiconductor.", "r²SCAN+rVV10 can choose the wrong magnetic order in a metal."], "on_the_method": {"known_error": "On compounds with a large volume per atom in our tests, it missed measured formation enthalpies by 0.06 eV per atom and volumes by 1.7% on average. Its competing phases and elements may have used any of our builds. Put on one zero, their energies agreed within 0.13 meV per atom in nine of ten, but about one magnetic run in fifty ended in another state."}}, "run_times": {"relaxation_and_ground_state": ["The learned potential PET-OMat, first guess at the structure, which DFT may not use (10 atoms): 7 s on 4 vCPUs (Intel Xeon).", "r²SCAN+rVV10 single point (10 atoms, 48 k-points, spin-polarised): 23 s on 4 vCPUs (Intel Xeon).", "r²SCAN+rVV10 single point, 34 runs (spin-polarised): from 12 s (10 atoms, 200 k-points, light settings) to 1.7 min (20 atoms, 120 k-points, light settings) on 16 vCPUs, summing to 19 min.", "r²SCAN+rVV10 relaxation (10 atoms, 144 k-points, spin-polarised, 4 steps): 21 s on 16 vCPUs (Intel Xeon).", "r²SCAN+rVV10 single point with band energies, 3 runs (10 atoms, 384 k-points, spin-polarised): from 17 s (bands at 10 k-points) to 33 s (bands at 15 k-points) on 16 vCPUs, summing to 82 s.", "Together these used 5.6 vCPU-hours."]}}